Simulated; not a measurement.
{"property": "capture of carriers at a defect's level", "host": "bulk 2H-WS₂", "formula": "WS2", "space_group": "P6_3/mmc", "defect": "Ti on a site of W", "symbol": "Ti_W", "level": "(-1/-2)", "series": ["Capture at the levels of Ti_W in bulk 2H-WS₂", "Capture at the (-1/-2) level of Ti_W in bulk 2H-WS₂, alone and with a neighbouring defect", "Capture at the (-1/-2) level of defects on a site of W in bulk 2H-WS₂", "Capture at the (-1/-2) level of Ti on a cation's site, in several hosts"], "method": "Every value is calculated by DFT, and not measured, in our plane-wave PAW DFT code. Each is under its method's name: the screened hybrid HSE06; DD-r²SCAN, which is r²SCAN with a share of 1/ε∞ = 0.092 of unscreened exact exchange; the middle-range hybrid HISS; or plain r²SCAN, whose gap is too narrow. The cell has 120 sites, on the measured lattice (Schutte et al., Journal of Solid State Chemistry, 1987, doi:10.1016/0022-4596(87)90057-0), with one mean-value k-point and smooth cutoffs centred on 330 eV (HSE06 and HISS) and 360 eV (DD-r²SCAN and r²SCAN). Each charge's start came from a search of many sites, shapes and spins in r²SCAN and HSE06, on an earlier build. HSE06 relaxed those starts. To find two states that a downhill path joins, one charge's structure is then given the other charge and relaxed. Each method relaxed both states at those spins, and followed each along the line through the minima, with closed shells kept unpolarised. Lower electronic states were searched for at both minima's structures, and not at the other points. The points take a looser SCF tolerance than the default, which moved a test's energy by under 0.2 meV. Where the carrier leaves its orbital on the defect, the difference of the two curves is extended as a straight line. Levels have Kumagai and Oba's correction (Phys. Rev. B 89, 195205), and count from that method's own band edges. Cross-sections follow Alkauskas, Yan and Van de Walle (Phys. Rev. B 90, 075202), on each method's anharmonic curves. All take HSE06's electron–phonon coupling with the bands within 26 meV of the edge, uncorrected for the cell's charge, and a point charge's Sommerfeld factor at HSE06's harmonic mean mass. That analysis is by our own code. There is no spin–orbit coupling, dispersion term, vibrational entropy or narrowing of the gap by vibrations.", "lab_check": {"result": "This kind missed most of the marks that were set before it was compared with measurements. Only its levels passed. The figures are HSE06's, mostly for Si, Ge and GaN, and no gate oxide or silicon nitride was checked.", "levels": "Passed in HSE06 and DD-r²SCAN, and missed in the other two. 55 of 57 were found, and missed by 0.13 eV on average (10% of the gap), and by up to 0.67. DD-r²SCAN's missed by 0.13, HISS's by 0.18 and r²SCAN's by 0.28. Differences within a host missed by 0.14 eV, which is 90% of their mean size, though those over 0.2 eV had the right sign in 93% of pairs. The only three in oxides (Ga₂O₃ and ZnO) were all about 0.4 eV too shallow (34 to 71% of their depth). HSE06's gaps of GaN and AlN are 8% too narrow, and the other hybrids' 5 to 16% too wide. Oxides' gaps may be further off.", "relaxation_energies": "Missed. 20 were too large by 0.17 eV on average (53% of the measured mean), as an offset and not a factor, and the other hybrids' were larger still. In GaN about 0.07 eV of that comes from how the measured ones are defined. Changes within a host were good to 28%, and those over 0.1 eV had the right sign in 96% of pairs. Ten phonon energies were 37% too low, largely as they leave out the ions beyond the cell.", "light": "Missed. All 16 energies were too low, by 0.45 eV on average (17%; DD-r²SCAN's missed by 12% and HISS's by 11%) and by up to 1.3 in ZnO, though changes over 0.2 eV within a host all had the right sign. Ten widths in GaN were within 11% on average, but their order was unreliable.", "cross_sections": "Missed badly. 30 of 44 got a value. The 16 that release under three times their relaxation energy were off by a median factor of 10, and by up to 10⁵. The other 14 were off by a median factor of about 6,000, and by up to 10¹⁰ or more, nearly all too low, as were all 7 at attractive centres.", "barriers": "Missed. The cross-sections' own had a value for only 11, which missed by 0.02 eV on average, or as much as their size. Of the 16 classical barriers on the curves, 8 were under 0.1 eV, and the rest were 0.12 to 2.3 eV. So a high barrier or a small cross-section here doesn't show that the real capture is slow."}, "known_error": "A random sample, of 69 levels of 25 defects, was repeated in HSE06 in a cell about twice as large, at one k-point. In gaps over 2 eV the levels moved by 0.3% of the gap on average, the relaxation energies by 1.5% of their mean and the barriers by 5% of theirs. In narrower gaps those were 1.3%, 7% and 27%, the last mostly in a few cases. Cross-sections typically moved under twofold, but at worst by over 10⁵ (in Ge). By the later, fuller set of those repeats, about one in nine distances between the minima, and one in seven Huang–Rhys factors, moved by 10% or more. Searching 26 crossings in all coordinates changed their barriers by about 20% of their mean, and lowered 5 by over 0.1 eV. In a small cell, VASP's HSE06 repeated 172 sums of the two relaxation energies to 0.3% of their mean in the wider gaps, and to 0.5% in the narrower. In one more it ended in another electronic state, and was 55% higher. A barrier that rests on an extended curve is rough. Searching 61 defects again, with three times the random moves, found a lower state at 7 of their 183 stable charges (4%).", "definitions": "Q is the mass-weighted distance along the straight line from the higher charge's minimum (x = 0) to the lower's (x = 1). A charge's relaxation energy is its energy at the other's structure above its own minimum. Its phonon energy is from the cell's curvature along Q about that minimum, and its Huang–Rhys factor counts the phonons in its relaxation. A barrier on the curves is the least classical energy at which the two states meet, with the carrier at its band's edge. Tunnelling or a crossing off the line can make a real activation energy far lower, and a repulsive centre's field adds to it. Marcus's is (released − λ)²/4λ, for the mean relaxation energy λ, where the two are within twofold. A capture is inverted if it releases more than the final charge's relaxation energy. Light's energies are vertical ones, between the level and that band's edge. They're given where they lie in the gap and both charges keep the carrier on the defect, and don't show that it glows. A width is at half height, for a Gaussian. It takes one vibration along the line for all those in the cell, and so is narrower than they would give wherever soft and stiff ones both take part. A cross-section is for direct capture by many phonons alone, into one final structure, and is the coefficient over √(3kT/m), with the density-of-states mass. It leaves out capture through excited or hydrogen-like states, other vibrations, Auger capture and light, so a real one can be far larger. The carrier is taken to be in its band, though many oxides trap holes by themselves. A host's atom between the sites, with an empty site beside it, has sometimes just swung aside by about 1 Å, with its bonds whole. A small v is a vacancy.", "band_gap_eV": {"HSE06": 1.51, "DD-r²SCAN": 1.51, "HISS": 1.65, "r²SCAN": 1.09}, "distance_between_the_minima_u½Å": {"HSE06": 0.59, "DD-r²SCAN": 0.67, "HISS": 0.7, "r²SCAN": 0.49}, "longest_move_of_an_atom_Å": {"HSE06": 0.02, "DD-r²SCAN": 0.02, "HISS": 0.02, "r²SCAN": 0.02}, "states": [{"charge": -1, "net_spin_μB": 1, "structure_in_HSE06": "One Ti lies on a 6-fold site of W, with 6 S at 2.39 to 2.40 Å.", "relaxation_energy_eV": {"HSE06": 0.02, "DD-r²SCAN": 0.02, "HISS": 0.03, "r²SCAN": 0.01}, "phonon_energy_meV": {"HSE06": 22, "DD-r²SCAN": 18, "HISS": 21, "r²SCAN": 21}, "Huang_Rhys_factor": {"HSE06": 0.92, "DD-r²SCAN": 0.95, "HISS": 1.2, "r²SCAN": 0.62}}, {"charge": -2, "net_spin_μB": 0, "structure_in_HSE06": "One Ti lies on a 6-fold site of W, with 6 S at 2.39 Å.", "relaxation_energy_eV": {"HSE06": 0.02, "DD-r²SCAN": 0.02, "HISS": 0.03, "r²SCAN": 0.01}, "phonon_energy_meV": {"HSE06": 23, "DD-r²SCAN": 18, "HISS": 22, "r²SCAN": 21}, "Huang_Rhys_factor": {"HSE06": 0.94, "DD-r²SCAN": 0.98, "HISS": 1.3, "r²SCAN": 0.62}}], "agreement_between_methods": {"the_level_lies": {"in the gap's lower half": "HSE06, DD-r²SCAN, HISS and r²SCAN"}, "the_lower_barrier_on_the_curves_is": {"neither, within 0.05 eV or both too high": "HSE06, DD-r²SCAN, HISS and r²SCAN"}, "the_electron's_capture_is": {"inverted": "HSE06, DD-r²SCAN, HISS and r²SCAN"}, "the_hole's_capture_is": {"inverted": "HSE06, DD-r²SCAN, HISS and r²SCAN"}, "range_of_λ_among_the_hybrids_as_percent_of_its_mean": 43}, "atoms_in_HSE06": {"orbital_that_takes_the_carrier": "By Löwdin's projections at x = 0.5 and one k-point, which can make like atoms differ, it has 14% on Ti1 (mostly d), 7% on W6 (mostly d), 7% on W4 (mostly d), 6% on W1 (mostly d), 6% on W2 (mostly d) and 6% on W5 (mostly d), and 10% on the half of the atoms that is furthest from the defect.", "bonds_and_near_distances_that_change_most_Å_from_-1_to_-2": ["W4–S3 2.384 → 2.395", "W4–S4 2.383 → 2.395", "W3–S4 2.385 → 2.396", "W3–S3 2.384 → 2.395", "W6–S5 2.384 → 2.395", "W6–S6 2.384 → 2.395"], "columns": "atom | place at x = 0, in Å from the defect's middle | move to x = 1, in Å | moments at x = 0 and 1, in μB | Bader charges likewise", "nearest_atoms": ["Ti1 | 0.00 0.00 0.00 | 0.00 0.00 0.00 | 0.14 0.00 | 1.68 1.67", "S1 | -1.59 0.92 1.54 | 0.01 -0.01 0.01 | 0.03 0.00 | -0.81 -0.83", "S2 | -1.59 0.92 -1.54 | 0.01 -0.01 -0.01 | 0.03 0.00 | -0.81 -0.83", "S3 | 0.00 -1.84 -1.54 | 0.00 0.01 -0.01 | 0.03 0.00 | -0.81 -0.83", "S4 | 0.00 -1.84 1.53 | 0.00 0.01 0.01 | 0.03 0.00 | -0.81 -0.83", "S5 | 1.59 0.92 -1.53 | -0.01 -0.01 -0.01 | 0.03 0.00 | -0.81 -0.83", "S6 | 1.59 0.92 1.53 | -0.01 -0.01 0.01 | 0.03 0.00 | -0.81 -0.83", "W1 | -1.59 2.74 0.00 | 0.01 0.00 0.00 | 0.07 0.00 | 1.46 1.43", "W2 | -3.17 0.01 0.00 | 0.01 -0.01 0.00 | 0.07 0.00 | 1.46 1.43", "W3 | -1.58 -2.75 0.00 | 0.00 0.01 0.00 | 0.07 0.00 | 1.46 1.43", "W4 | 1.58 -2.75 0.00 | 0.00 0.01 0.00 | 0.08 0.00 | 1.46 1.43", "W5 | 1.60 2.74 0.00 | -0.01 0.00 0.00 | 0.07 0.00 | 1.46 1.43", "W6 | 3.18 0.01 0.00 | -0.01 -0.01 0.00 | 0.08 0.00 | 1.46 1.43"]}, "curves_in_HSE06": {"columns": "x | Q in u½Å | the cell's energy in eV above its own minimum, of Ti_W(-1) | of Ti_W(-2). Brackets mark a point that the curve leaves out, as one charge's electrons are changing their state there or before it, and a dash one that wasn't obtained.", "points": ["-10.89 | -6.38 | 2.607 | 3.134", "-8.06 | -4.72 | 1.406 | 1.798", "-5.33 | -3.12 | 0.605 | 0.868", "-2.60 | -1.52 | 0.142 | 0.278", "0.00 | 0.00 | 0.000 | 0.021", "0.50 | 0.29 | 0.005 | 0.005", "1.00 | 0.59 | 0.021 | 0.000", "3.56 | 2.09 | 0.257 | 0.139", "6.32 | 3.70 | (0.798) | 0.599", "9.14 | 5.36 | (1.652) | 1.400", "12.10 | 7.10 | (2.882) | 2.601"]}, "host_crystal": {"primitive_cell_Å": ["3.1530 0.0000 0.0000", "-1.5765 2.7306 0.0000", "0.0000 0.0000 12.3230"], "supercell_matrix": [[0, -4, 0], [1, 0, 1], [-5, -3, 0]], "nearest_image_Å": 12.6, "means_over_directions_in_r²SCAN": {"optical_permittivity": 10.84, "static_permittivity": 10.9}, "masses_of_one_band_and_valley_in_HSE06": {"electron": {"density_of_states": 0.49, "harmonic_mean": 0.48}, "hole": {"density_of_states": 0.6, "harmonic_mean": 0.59}}}, "run_times": ["HSE06 relaxation and search for lower electronic states in our DFT code, 3 runs (120 atoms): 24 to 27 s each on one H100.", "HSE06 in our DFT code: both charges' relaxations, the points of both curves, and the searches for lower electronic states (120 atoms): 123 s on one H100.", "HSE06 relaxation of the perfect supercell, and band edges in the primitive cell, in our DFT code (120 atoms): 12 s on one H100.", "HSE06 electron–phonon couplings with the band edges in our DFT code (120 atoms): 102 s on one H100.", "DD-r²SCAN in our DFT code: both charges' relaxations, the points of both curves, and the searches for lower electronic states (120 atoms): 132 s on one H100.", "DD-r²SCAN relaxation of the perfect supercell, and band edges in the primitive cell, in our DFT code (120 atoms): 14 s on one H100.", "HISS in our DFT code: both charges' relaxations, the points of both curves, and the searches for lower electronic states (120 atoms): 200 s on one H100.", "HISS relaxation of the perfect supercell, and band edges in the primitive cell, in our DFT code (120 atoms): 24 s on one H100.", "r²SCAN in our DFT code: both charges' relaxations, the points of both curves, and the searches for lower electronic states (120 atoms): 682 s on 32 vCPUs (AMD EPYC 9755).", "r²SCAN relaxation of the perfect supercell, and band edges in the primitive cell, in our DFT code (120 atoms): 18 s on 32 vCPUs (Intel Xeon 6975P-C)."]}